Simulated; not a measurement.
{"formula": "Na3MnAs2", "space_group": "Ibam", "property": "band gap", "method": {"name": "HSE06, without phonons or spin–orbit coupling", "program": "dft", "known_error": "In our tests HSE06 and r²SCAN disagreed on which magnets are half-metals, as on Co₂MnSi and Co₂FeSi, and we have no test of one spin's gap against measurement."}, "notes": ["The run keeps the crystal's symmetry, so it could miss a gap that needs orbitals or charges to order.", "HSE06 exaggerates a metal's splitting of the spins, and can make a half-metal of one that really has no such gap, or no moments.", "The remaining notes are on the crystal's structure and ground state.", "r²SCAN can give a metal moments that are too large, or that the real one lacks, and can choose the wrong order."], "values": {"band_gap_eV": 0.0, "gap_of_one_spin_eV": 2.01}, "structure": {"cell": {"a": 6.769, "b": 13.741, "c": 6.166}, "sites": [["Na", "4a", 0, 0, 0.25], ["Na", "8j", 0.2053, 0.3155, 0], ["Mn", "4b", 0.5, 0, 0.25], ["As", "8j", 0.2018, 0.6057, 0]], "relaxed_in": "r²SCAN", "starting_structure": "a calculated one from the Alexandria database"}, "ground_state": {"method": "r²SCAN", "program": "dft", "energy_above_hull_meV_per_atom": 68, "band_gap_eV": 0.0, "magnetic_order": "ferromagnetic"}, "notes_on_the_results": {"notes": ["It is a half-metal in HSE06: the minority spin has a gap of 2.01 eV, with the Fermi level about 0.7 eV above the gap's lower edge.", "In r²SCAN it is a half-metal too."]}, "run_times": {"this_property": ["HSE06 single point with band energies (12 atoms, 48 k-points, bands at 9 k-points, spin-polarised): 66 s on 16 vCPUs (Intel Xeon).", "HSE06 single point (12 atoms, 48 k-points, spin-polarised): 47 s on 16 vCPUs (Intel Xeon).", "Together these used 30 vCPU-minutes."]}}